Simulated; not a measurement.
{"formula": "Zr3SnO8", "space_group": "P-43m", "property": "band gap under pressure", "method": {"name": "r²SCAN, from cells of slightly less and more volume with the shape and atoms relaxed, at 0 K", "program": "dft", "known_error": "In our tests of r²SCAN on nine mostly stiff crystals without moments, the gap's dE/d ln V was on average 1.0 eV from the measured one and its dE/dP 7 meV per GPa, though a soft crystal's error per GPa can be many times that."}, "notes": ["The slopes leave out spin–orbit coupling, which can change them.", "The remaining notes are on the crystal's structure and ground state.", "The gap in r²SCAN is typically 20 to 30% too narrow, by our tests."], "values": {"gap_slope_with_pressure_meV_per_GPa": 20.9, "gap_slope_with_log_volume_eV": -4.75, "least_direct_gap_slope_with_log_volume_eV": -5.21, "hydrostatic_bulk_modulus_GPa": 228}, "structure": {"cell": {"a": 5.128}, "sites": [["Zr", "3c", 0, 0.5, 0.5], ["Sn", "1a", 0, 0, 0], ["O", "4e", 0.2219, 0.2219, 0.2219], ["O", "4e", 0.711, 0.711, 0.711]], "relaxed_in": "r²SCAN", "starting_structure": "a calculated one from the Alexandria database"}, "ground_state": {"method": "r²SCAN", "program": "dft", "energy_above_hull_meV_per_atom": 48, "band_gap_eV": 4.63, "band_gap_with_spin_orbit_eV": 4.63, "magnetic_order": "none"}, "notes_on_the_results": {"notes": ["With 2% less and more volume (steps of 0.02 in ln V), and the shape and atoms relaxed, the pressure changes by +4.74 and −4.36 GPa, which is a bulk modulus of 228 GPa.", "The r²SCAN gap changes by +94 meV when squeezed and by −96 meV when stretched, so dE/d ln V is −4.75 eV and dE/dP is 20.9 meV per GPa.", "The least direct gap changes by +104 meV when squeezed and by −104 meV when stretched, so its dE/d ln V is −5.21 eV and its dE/dP is 22.9 meV per GPa."]}, "run_times": {"this_property": ["r²SCAN relaxation in a fixed cell, 3 runs (12 atoms, 250 k-points): from 10 s (1 step) to 16 s (4 steps) on 4 vCPUs (AMD EPYC), summing to 41 s.", "r²SCAN single point with band energies, 3 runs (12 atoms, 5×5×5 k-mesh, bands at 16 k-points): 7 to 9 s each on 4 vCPUs (AMD EPYC), summing to 23 s.", "Together these used 4.3 vCPU-minutes."]}}